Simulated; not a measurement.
{"formula": "K2CoTiS4", "space_group": "Fddd", "property": "refractive index and optical absorption", "method": {"name": "r²SCAN+rVV10 by independent particles, moved to HSE06's gap, without excitons, local fields, phonons or spin–orbit coupling", "program": "dft", "known_error": "We have no test on magnets, and in our tests on 54 other crystals with direct gaps over 1.2 eV, it missed the refractive index measured below the gap by 3% on average."}, "notes": ["HSE06 can open a false gap in a magnetic chalcogenide, pnictide or intermetallic compound of V, Cr, Fe, Co or Ni that is really a metal, or make a real gap far too wide: in one of our tests three times the measured one.", "The onsets share the error of HSE06's gap. In our tests on 44 magnetic insulators of 3d metals, HSE06 missed the measured gap, mostly an edge of absorption, by 0.7 eV on average, and was usually too wide.", "The remaining notes are on the crystal's structure and ground state.", "Without a U, the gap in r²SCAN+rVV10 of a compound with moments on an open d shell can be several times too narrow.", "r²SCAN+rVV10 can choose the wrong magnetic order, or give one to a crystal that really has none."], "caution": "Some of these results are doubtful; see the notes after them.", "structure": {"origin_choice": 2, "cell": {"a": 5.558, "b": 12.815, "c": 22.848}, "sites": [["K", "16g", 0.125, 0.125, 0.4469], ["Co", "8a", 0.125, 0.125, 0.125], ["Ti", "8b", 0.125, 0.125, 0.625], ["S", "32h", 0.1278, 0.2746, 0.3206]], "relaxed_in": "r²SCAN+rVV10", "starting_structure": "a calculated one from the Alexandria database"}, "values": {"refractive_index_at_long_wavelengths": 2.12, "electronic_permittivity": 4.48, "refractive_index_at_589_nm": 2.24, "refractive_index_at_589_nm_by_polarisation": {"along a": 2.52, "along b": 2.12, "along c": 2.06}, "birefringence_at_long_wavelengths": 0.325, "birefringence_at_589_nm": 0.459, "abbe_number": null, "onset_of_direct_absorption_at_1_per_μm_eV": 2.73, "onset_above_band_gap_eV": 0.0, "onset_of_direct_absorption_at_10_per_μm_eV": 2.99, "direct_absorption_at_589_nm_per_μm": 0, "efficiency_of_an_ideal_solar_cell_0.5_μm_thick_by_direct_absorption_percent": 8.1}, "ground_state": {"method": "r²SCAN+rVV10", "program": "dft", "energy_above_hull_meV_per_atom": 13, "magnetic_order": "antiferromagnetic"}, "notes_on_the_results": {"notes": ["Every transition is moved up by 1.48 eV, which makes the least direct gap 2.73 eV, as in HSE06. That is also its band gap.", "The transition across r²SCAN+rVV10's least direct gap is weak: its Kane energy 2|p|²/m is 0.25 eV, as a mean over polarisations (0.74 along a, 0.00 along b and 0.00 along c). That is summed over the 2 transitions within about 0.03 eV of the lowest. The first transition at that point whose mean Kane energy is 1 eV or more lies 2.34 eV higher.", "Some polarisation reaches 1 per μm at 2.73 eV, and at 3.22 eV all of them do, a spread of 0.49 eV. By axis, it is first reached at 2.73 eV along a, 3.22 eV along b and 3.22 eV along c.", "Up to 10 eV, the mean ε₂, smoothed by 0.1 eV, has peaks of 1.6 at 3.1 eV, 6.7 at 5.2 eV, 5.0 at 6.0 eV and 5.1 at 7.0 eV.", "The mean index rises by 0.1513 from 656 to 486 nm, for an Abbe number of 8.2, which doesn't count, since the crystal absorbs at or near those wavelengths.", "Sunlight (AM1.5G) offers 3.7 mA/cm² above the band gap of 2.73 eV, of which a film 500 nm thick on a mirror, with no reflection at its front, absorbs 3.6. With only the radiative loss of a perfect absorber with that gap, a film's efficiency would be 8.1%. That is as uncertain as the absorption near the edge.", "The shift exceeds the gap that it corrects, so the strength of the absorption near the edge is uncertain. Where that absorption is strong, the index is uncertain too, even at long wavelengths. In a magnet one shift for all transitions is crude, and those within an ion's own shell, which colour many such crystals, are missing."]}, "run_times": {"this_property": ["HSE06 single point with band energies (32 atoms, 10 k-points, bands at 6 k-points, spin-polarised): 82 s on 32 vCPUs (Intel Xeon).", "r²SCAN+rVV10 single point with independent-particle optics (32 atoms, 80 k-points, 40-point k-mesh for the optics, 329 bands, k·p interpolation between the k-points, spin-polarised): 5.6 min on 16 vCPUs (Intel Xeon).", "r²SCAN+rVV10 single point with independent-particle optics (32 atoms, 80 k-points, 1 k-point for the optics, 88 empty bands, spin-polarised): 2.4 min on 16 vCPUs (Intel Xeon).", "Together these used 2.9 vCPU-hours."]}}